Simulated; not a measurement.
{"formula": "Hf2ZnAl", "space_group": "Amm2", "property": "Bader charges", "method": {"name": "r²SCAN, with Bader's analysis of the density", "program": "our DFT code", "known_error": "In our tests on over 100 crystals, our DFT code's and VASP's mean charges of an element differed by 0.01 e in the median, and by about 0.3 e at most, in perchlorates, where our DFT code's match a calculation with all the electrons."}, "notes": ["Sites are numbered by element in the order of the structure's list, and are given only where an element's atoms differ by 0.05 e or more.", "A Bader charge is not an oxidation state: in a salt it's usually smaller, and in an alloy it also counts how the atoms share the space.", "Our own script averages the atoms' charges, and gives any maximum of the density on a bond between two like atoms of a non-metal or metalloid to those atoms.", "Electrons between the atoms, as in an electride, count as an atom's unless the density has a maximum there.", "The values leave out spin–orbit coupling."], "structure": {"cell": {"a": 4.142, "b": 3.288, "c": 10.861}, "sites": [["Hf", "2a", 0, 0, 0], ["Hf", "2b", 0.5, 0, 0.3331], ["Zn", "2a", 0, 0, 0.7361], ["Al", "2b", 0.5, 0, 0.6011]], "relaxed_in": "r²SCAN", "starting_structure": "a calculated one from the Alexandria database"}, "values": {"mean_charges_e": {"Hf": 0.95, "Zn": -1.5, "Al": -0.4}, "charges_of_unlike_sites_e": {"Hf1": 0.89, "Hf2": 1.01}, "mean_basin_volumes_Å3": {"Hf": 17.7, "Zn": 21.0, "Al": 17.6}}, "ground_state": {"method": "r²SCAN", "program": "our DFT code", "energy_above_hull_meV_per_atom": 31, "magnetic_order": "none"}, "run_times": {"this_property": ["Our DFT code, r²SCAN single point with Bader charges (4 atoms, 2,880 k-points): 49 s on 4 vCPUs (AMD EPYC)."]}}